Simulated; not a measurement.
{"formula": "Sr2Pd3CuSi2", "space_group": "P3m1", "property": "optical response and colour of a metal", "method": {"name": "r²SCAN", "program": "dft", "known_error": "In our tests on 21 metals, its reflectance near 633 nm missed the measured one by 4 percentage points in the median, but by 19 to 28 in copper, TiN and AuAl₂, and in an earlier test by 38 in VN."}, "notes": ["The spectrum is that of independent particles, without local fields or spin–orbit coupling. The free electrons' damping isn't calculated, but taken as 0.1 eV. The transitions between bands are smeared by 0.1 eV, and their lifetimes, which would smooth peaks and dips, are left out.", "A reflectance is a flat surface's at normal incidence, and the colour is that of its mirror reflection in daylight. They and ε are means over polarisations. The film is free-standing and has that mean ε, and the sunlight is AM1.5G. The sphere is far smaller than the wavelength, and a value for a range is a mean over photon energy.", "The lowest plasmon is taken as the first energy at which ε₁ rises through zero with an ε₂ under 2, or under 5 if that zero is sharp. The strongest peak of energy loss can lie far higher. Over 8 eV ε₁ often grazes zero, so the plasmon can be many eV wide, and another zero could have counted. Its energy hasn't been tested against measurement."], "structure": {"cell": {"a": 4.252, "c": 10.639}, "sites": [["Sr", "1a", 0, 0, 0], ["Sr", "1b", "1/3", "2/3", 0.4977], ["Pd", "1a", 0, 0, 0.2971], ["Pd", "1a", 0, 0, 0.7123], ["Pd", "1b", "1/3", "2/3", 0.1964], ["Cu", "1b", "1/3", "2/3", 0.7846], ["Si", "1c", "2/3", "1/3", 0.2466], ["Si", "1c", "2/3", "1/3", 0.7435]], "relaxed_in": "r²SCAN", "starting_structure": "a calculated one from the Open Quantum Materials Database"}, "values": {"unscreened_plasma_energy_of_free_electrons_eV": 5.72, "least_unscreened_plasma_energy_over_polarisations_eV": 1.16, "polarisation_of_plasmon_and_onset": "across c", "lowest_plasmon_eV": 12.13, "interband_onset_eV": null, "reflectance_percent": {"450 nm": 42, "550 nm": 49, "633 nm": 70, "650 nm": 72}, "permittivity_at_633_nm": {"ε1": -6.6, "ε2": 8.0}, "interband_ε2": {"0.5 eV": 28, "0.75 eV": 11, "1 eV": 5.5, "1.25 eV": 4.9, "1.5 eV": 7.9, "2 eV": 7.0, "3 eV": 5.2, "5 eV": 5.9}, "plasmonic_quality_−ε1/ε2_at_633_nm": 0.83, "colour_CIELAB": {"L*": 78, "a*": 11, "b*": 12, "C*": 17}, "sunlight_absorbed_by_an_opaque_piece_percent": 36, "daylight_through_a_10_nm_film_percent": 51, "width_of_hyperbolic_range_eV": 0.83, "absorption_of_a_small_sphere_in_water_um2_per_um3": {"400 to 700 nm": 36, "700 to 1350 nm": 2.5}, "mean_interband_ε2_from_800_to_2500_nm": 9.0}, "ground_state": {"method": "r²SCAN", "program": "dft", "energy_above_hull_meV_per_atom": 61, "magnetic_order": "none"}, "notes_on_the_results": {"notes": ["The free electrons' plasma energy is 5.72 eV (7.0 across c and 1.2 along c). The plasmon is given for light polarised across c, where the crystal conducts best. That polarisation's ε₁ first rises through zero at 3.53 eV, but with an ε₂ of 4.0 that is too damped to count as a plasmon. With such a loss a zero counts only if its width is under a fifth of its energy, and this one's width is 1.80 eV. The lowest zero that is sharp, or has little loss, is the plasmon at 12.13 eV.", "Up to 8 eV, the mean ε₂ of the transitions between bands has local peaks of 12 at 1.8 eV and 6.8 at 4.7 eV. For light polarised across c, the ε₂ of the transitions between bands is already over 1 at 0.3 eV, the lowest energy that is looked at, so no onset is given. A clear window, in which it stays under 1 just above the plasmon, is looked for only where the plasmon lies under 5 eV.", "At 633 nm, by axis, ε is −8.4 + 3.7i across c and −3.0 + 17i along c. Depending on the polarisation, it reflects 78% across c and 55% along c, a contrast of 24 points by the unrounded values.", "Between 0.5 and 5 eV, a small sphere of it in water absorbs with its most prominent peak at 3.20 eV, where its cross-section for each volume is 52 μm² per μm³ and ε is −1.6 + 4.5i for the polarisation that absorbs most. By 5 eV that cross-section has risen further, to 69. The sphere's plasmon needs ε₁ near −3.5 and a small ε₂.", "From 0.78 eV to 1.61 eV the crystal is hyperbolic: ε₁ is negative for one polarisation and positive for another, and in both larger in size than ε₂. The loss matters least at 1.12 eV, where ε is −39 + 8.9i across c and 14 + 3.7i along c. Its lower end is set by the positive ε₁, and just beyond it ε is 5.8 + 6.0i along c. Its upper end is set by the positive ε₁, and just beyond it ε is 21 + 21i along c."]}, "run_times": {"this_property": ["r²SCAN single point with independent-particle optics (8 atoms, 400 k-points, 125 bands, k·p interpolation between the k-points): 1.9 min on 4 vCPUs (AMD EPYC)."]}}